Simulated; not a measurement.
{"formula": "Tb2MgGe2", "space_group": "P4/mbm", "property": "Seebeck coefficient against doping and temperature", "of": {"carriers": "holes"}, "method": {"name": "Boltzmann equation at a constant relaxation time, on r²SCAN's bands with spin–orbit coupling", "program": "VASP 6.6.1 and BoltzTraP2 26.3.1", "known_error": "In our tests on six undoped semimetals at 300 K, it had the wrong sign in four, and missed the measured coefficients by 9 to 177 μV/K. In later tests with our DFT code on ScAs and WSi₂, whose bands overlap by over 1 eV, it had the right signs, and missed their small coefficients by up to 7 μV/K. Our only test on a doped crystal whose bands overlap by over 0.1 eV in r²SCAN was Cu₃SbSe₄, which is really a semiconductor, and there it missed measured coefficients by up to 340 μV/K."}, "notes": ["The bands are VASP's, with its own PAW files, since our DFT code can't give spin–orbit coupling with the PAW files that we made to hold 4f in the core. So their gap without the coupling can differ from the ground state's.", "Each mass is that of one parabolic band with as many holes and the same conductivity or Seebeck coefficient. Those are of the holes alone, and count the undoped crystal's own among them.", "The values without an axis are for grains of all orientations side by side.", "While one sign of carrier conducts, the coefficient depends on how the relaxation time changes with energy, and not on its length. The second set of values has scattering in proportion to the density of states, which in doped crystals missed measurements by more, nearly always falling short, and sometimes had the wrong sign. Among undoped semimetals it had the measured sign in CoSi, NbP, NbAs, TaAs and ScAs, but on r²SCAN's bands not in Fe₂VAl.", "Doping only moves the Fermi level in the static crystal's bands, which is crude at 10²¹ per cm³. Phonon drag and polarons are left out, and whether the crystal can be so doped or so heated isn't calculated.", "The remaining notes are on the crystal's structure and ground state.", "Tb is calculated as trivalent, with its 4f electrons held in the core, so their moment and levels are left out. Its PAW file is pslibrary's, regenerated with an added f projector that was set by agreement with VASP."], "caution": "Some of these results are doubtful; see the notes after them.", "structure": {"cell": {"a": 7.272, "c": 4.245}, "sites": [["Tb", "4g", 0.178, 0.678, 0], ["Mg", "2b", 0, 0, 0.5], ["Ge", "4h", 0.3778, 0.8778, 0.5]], "relaxed_in": "r²SCAN", "starting_structure": "a calculated one from the Materials Project"}, "values": {"net_doping_per_cm3": [1e+18, 1e+19, 1e+20, 1e+21], "seebeck_coefficient_microvolt_per_K": {"300 K": [3, 3, 3, 2], "600 K": [4, 4, 4, 3], "900 K": [6, 6, 6, 6]}, "seebeck_coefficient_with_scattering_by_density_of_states_microvolt_per_K": {"300 K": [7, 7, 7, 1], "600 K": [8, 8, 8, 3], "900 K": [7, 7, 6, 2]}, "seebeck_coefficient_by_axis_microvolt_per_K": {"a": {"300 K": [9, 9, 9, 8], "600 K": [18, 18, 17, 16], "900 K": [26, 26, 26, 26]}, "c": {"300 K": [-4, -4, -4, -6], "600 K": [-9, -9, -9, -12], "900 K": [-14, -14, -14, -18]}}, "conductivity_over_relaxation_time_1e18_per_ohm_m_s": {"300 K": [140, 140, 140, 150], "600 K": [140, 140, 140, 140], "900 K": [140, 140, 140, 140]}, "conductivity_over_relaxation_time_by_axis_1e18_per_ohm_m_s": {"a": {"300 K": [110, 110, 110, 120], "600 K": [110, 110, 110, 120], "900 K": [110, 110, 110, 120]}, "c": {"300 K": [210, 210, 210, 200], "600 K": [210, 210, 210, 200], "900 K": [210, 210, 210, 190]}}, "undoped_seebeck_coefficient_microvolt_per_K": {"300 K": 3, "600 K": 5, "900 K": 6}, "undoped_seebeck_coefficient_with_scattering_by_density_of_states_microvolt_per_K": {"300 K": 7, "600 K": 8, "900 K": 7}, "undoped_seebeck_coefficient_by_axis_microvolt_per_K": {"a": {"300 K": 9, "600 K": 18, "900 K": 26}, "c": {"300 K": -4, "600 K": -9, "900 K": -14}}, "undoped_conductivity_over_relaxation_time_1e18_per_ohm_m_s": {"300 K": 140, "600 K": 140, "900 K": 140}, "undoped_conductivity_over_relaxation_time_by_axis_1e18_per_ohm_m_s": {"a": {"300 K": 110, "600 K": 110, "900 K": 110}, "c": {"300 K": 210, "600 K": 210, "900 K": 210}}, "undoped_carriers_of_each_sign_per_cm3": {"300 K": 1e+21, "600 K": 1.1e+21, "900 K": 1.2e+21}, "fermi_level_below_the_valence_band_top_eV": {"300 K": [0.43, 0.44, 0.44, 0.53], "600 K": [0.44, 0.44, 0.44, 0.53], "900 K": [0.44, 0.44, 0.45, 0.52]}, "conductivity_mass_in_electron_masses": {"300 K": [0.38, 0.38, 0.39, 0.45], "600 K": [0.4, 0.4, 0.4, 0.47], "900 K": [0.43, 0.43, 0.43, 0.5]}, "seebeck_mass_in_electron_masses": {"300 K": [0.72, 0.72, 0.73, 0.79], "600 K": [0.73, 0.73, 0.74, 0.78], "900 K": [0.75, 0.75, 0.76, 0.79]}, "highest_power_factor_over_relaxation_time_1e10_W_per_m_K2_s": {"300 K": 0.11, "600 K": 0.28, "900 K": 0.59}, "doping_at_that_power_factor_per_cm3": {"300 K": 4e+20, "600 K": 1e+17, "900 K": 1e+17}, "seebeck_coefficient_at_that_power_factor_microvolt_per_K": {"300 K": 3, "600 K": 5, "900 K": 6}, "overlap_of_these_bands_eV": 0.86}, "ground_state": {"method": "r²SCAN", "program": "our DFT code", "energy_above_hull_meV_per_atom": 0, "magnetic_order_without_4f_moments": "none"}, "notes_on_the_results": {"notes": ["The undoped crystal's own electrons and holes change the coefficient by 10 μV/K or more up to 10²¹ per cm³ at 300 K, up to 10²¹ at 600 K and up to 10²¹ at 900 K, and the second set's often at heavier doping and lower temperature too. Those values hang on the overlap, and on giving electrons and holes the same relaxation time. r²SCAN can close a real gap. In our DFT code and without spin–orbit coupling, HSE06 gives these bands no gap.", "The bands have an overlap of 0.86 eV, against an overlap of 0.78 eV without spin–orbit coupling. A narrow gap or an overlap can change much with the method, and these results with it. The 4f electrons of Tb are held in the core. That leaves out their moments, which would scatter the carriers, and their levels, which may lie in the gap and trap them.", "Within 0.3 eV of their top, the valence bands have maxima at a point near k = (0, 0, 0.1) (2 valleys) and at Z (one valley, 0.01 eV lower). Here k is in the reciprocal axes of the conventional cell. Valleys with a barrier of under 15 meV between them count as one.", "BoltzTraP2 interpolated the bands from 638 k-points that symmetry leaves distinct, and misses further points in and around the overlap by about 4 meV.", "If the real crystal has a gap, even HSE06 may leave it too narrow or closed, since the structure was relaxed without one, which can move the bonds that set it.", "The undoped values hang on the overlap, and the coefficient above all on the assumption that electrons and holes have the same relaxation time.", "The highest power factor is sought among the dopings of 10¹⁷ to 10²¹ per cm³ that give the coefficient the carriers' own sign, and leave the Fermi level within 0.5 eV of the overlap. At 600 and 900 K it is still rising at one of those limits. At 300, 600 and 900 K its coefficient is under 100 μV/K in size, so the carriers' own conduction of heat would leave a poor thermoelectric."]}, "run_times": {"this_property": ["VASP, r²SCAN single point, 2 runs (10 atoms): 67 s (24 k-points, light settings) and 4.7 min (192 k-points) on 4 vCPUs.", "VASP, r²SCAN single point with band energies (10 atoms, 192 k-points, bands at 78 k-points): 2.5 min on 16 vCPUs (Intel Xeon).", "VASP, r²SCAN+SOC single point with band energies, 4 runs (10 atoms, 216 k-points): from 25 min (bands at 27 k-points) to 83 min (bands at 249 k-points) on 16 vCPUs, summing to 3.8 h.", "BoltzTraP2, band interpolation and Boltzmann transport (10 atoms, 11 bands, 638 irreducible k-points): 11 s on 4 vCPUs (AMD EPYC).", "BoltzTraP2, band interpolation and search for valleys (10 atoms, 11 bands, 638 irreducible k-points): 8 s on 4 vCPUs (AMD EPYC).", "Together these used 61 vCPU-hours."]}}